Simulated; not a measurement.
{"formula": "Ba2YOsO6", "space_group": "Fm-3m", "property": "phonon spectrum", "method": {"name": "harmonic phonons by finite displacements in r²SCAN", "program": "The DFT code for the forces and phonopy 4.13 for the interpolation, with our own scripts for the force constants and sums", "known_error": "In our tests of r²SCAN on magnetic insulators, mostly with a U, the highest optical frequency at Γ, without any longitudinal shift, was typically 1% from the measured one and at worst 35% (17 crystals), and the entropy, which lacks the spins' part, up to 22% too low (4)."}, "notes": ["The force constants are from frozen waves at 4 distinct wavevectors, on a superlattice that is at least 11 Å across.", "Its magnetic state has less symmetry than its space group, as has any distortion that comes with it, which can split modes, and where it makes two kinds of one named point, the softer is listed.", "The LO–TO splitting is from Born charges and ε∞ found by perturbation theory with PBEsol+U, on the crystal as relaxed in PBEsol+U, with a U of 2.5 eV on Os, so the longitudinal modes and the highest frequency are less sure than the rest.", "The sums over the modes are given whether or not the crystal survives to each temperature, and leave out anharmonicity, thermal expansion and the spins' part.", "An instability between the calculated wavevectors could be missed, as could a weak one to a uniform strain.", "The Debye temperature is that of a Debye spectrum with the same mean frequency, and can lie far from the usual one, which rests on the sound waves.", "The dispersion's lines are in the reciprocal axes of the conventional cell, and run from Γ up to the wave that doubles the primitive cell. A point with * is interpolated, which is least sure for the lowest branches, and can make a real mode imaginary. At ζ = 0 the longitudinal modes have their shift for that direction. The moments make some equivalent directions unlike. Each line is only one of those, and its indices don't say which.", "The values leave out spin–orbit coupling.", "The remaining notes are on the crystal's structure and ground state.", "The magnetic orders were compared without spin–orbit coupling, which is strong on Os, and can change which is lowest.", "r²SCAN can choose the wrong magnetic order, or give one to a crystal that really has none."], "caution": "The crystal's structure or ground state is in some doubt; see the notes after the results.", "structure": {"cell": {"a": 8.372}, "sites": [["Ba", "8c", 0.25, 0.25, 0.25], ["Y", "4a", 0, 0, 0], ["Os", "4b", 0.5, 0.5, 0.5], ["O", "24e", 0.2653, 0, 0]], "relaxed_in": "r²SCAN", "starting_structure": "a calculated one from the Materials Project"}, "values": {"has_imaginary_modes": false, "highest_frequency_cm-1": 799, "optical_frequencies_at_gamma_cm-1": [65, 67, 67, 102, 102, 102, 106, 106, 106, 232, 232, 236, 264, 264, 271, 317, 317, 320, 354, 357, 357, 558, 558, 563, 611, 620, 797], "frequencies_at_zone_boundary_cm-1": {"X": [78, 80, 80, 85, 85, 100, 105, 105, 131, 134, 208, 216, 216, 218, 218, 278, 278, 296, 310, 310, 347, 347, 396, 413, 553, 553, 563, 614, 719, 762], "L": [82, 82, 87, 87, 92, 92, 132, 133, 142, 151, 152, 164, 220, 222, 225, 241, 292, 293, 331, 334, 334, 337, 393, 401, 571, 576, 609, 616, 751, 756]}, "dispersion_cm-1": {"(ζ, 0, 0)": {"ζ = 0": [0, 0, 0, 65, 67, 67, 102, 102, 102, 106, 106, 128, 232, 236, 260, 264, 264, 271, 317, 320, 354, 357, 357, 378, 558, 563, 611, 620, 685, 797], "ζ = 1/2*": [53, 54, 86, 91, 98, 98, 102, 104, 104, 143, 146, 152, 210, 232, 235, 271, 277, 277, 314, 316, 352, 356, 378, 395, 556, 560, 588, 621, 707, 782], "ζ = 1": [78, 80, 80, 85, 85, 102, 106, 107, 132, 134, 207, 213, 215, 218, 220, 285, 288, 290, 305, 310, 343, 349, 398, 411, 554, 558, 559, 623, 723, 769]}, "(ζ, ζ, 0)": {"ζ = 0": [0, 0, 0, 65, 67, 67, 102, 102, 102, 106, 106, 128, 232, 236, 260, 264, 264, 271, 317, 320, 354, 357, 357, 378, 558, 563, 611, 620, 685, 797], "ζ = 1/2*": [67, 76, 87, 92, 100, 106, 108, 127, 146, 147, 149, 154, 209, 210, 235, 259, 282, 302, 317, 326, 340, 343, 394, 398, 556, 560, 595, 605, 723, 759], "ζ = 1": [78, 80, 80, 85, 85, 100, 105, 105, 131, 134, 208, 216, 216, 218, 218, 278, 278, 296, 310, 310, 347, 347, 396, 413, 553, 553, 563, 614, 719, 762]}, "(ζ, ζ, ζ)": {"ζ = 0": [0, 0, 0, 65, 67, 67, 102, 102, 102, 106, 106, 128, 232, 234, 260, 264, 264, 271, 317, 319, 354, 357, 357, 379, 558, 562, 611, 620, 686, 797], "ζ = 1/4*": [56, 57, 87, 97, 97, 98, 106, 113, 115, 119, 120, 127, 228, 230, 245, 256, 279, 282, 318, 319, 350, 353, 375, 391, 564, 568, 611, 619, 707, 788], "ζ = 1/2": [82, 82, 87, 87, 92, 92, 132, 133, 142, 151, 152, 164, 220, 222, 225, 241, 292, 293, 331, 334, 334, 337, 393, 401, 571, 576, 609, 616, 751, 756]}}, "density_of_states": {"bin_width_cm-1": 40, "percent_of_modes": [0, 6, 19, 12, 3, 10, 5, 10, 9, 4, 3, 0, 0, 2, 7, 4, 0, 1, 3, 3]}, "mean_frequency_cm-1": 294, "mean_frequency_by_element_cm-1": {"Ba": 95, "Y": 211, "Os": 200, "O": 390}, "debye_temperature_of_the_mean_frequency_K": 564, "widest_gap_cm-1": 140, "branch_groups": [{"branches": 24, "range_cm-1": [0, 413], "kinetic_energy_percent": {"O": 51, "Ba": 25, "Y": 12, "Os": 12}}, {"branches": 4, "range_cm-1": [553, 626], "kinetic_energy_percent": {"O": 97}}, {"branches": 2, "range_cm-1": [685, 799], "kinetic_energy_percent": {"O": 98}}], "zero_point_energy_meV_per_atom": 54.7, "vibrational_free_energy_meV_per_atom": {"50 K": 54, "100 K": 52, "200 K": 39, "298 K": 17, "600 K": -88, "1000 K": -283}, "vibrational_entropy_J_per_K_mol_atoms": {"50 K": 2.3, "100 K": 7.6, "200 K": 17.4, "298 K": 24.9, "600 K": 40.5, "1000 K": 52.8}, "isochoric_heat_capacity_J_per_K_mol_atoms": {"50 K": 4.9, "100 K": 10.8, "200 K": 17.4, "298 K": 20.5, "600 K": 23.6, "1000 K": 24.4}, "isochoric_specific_heat_at_298_K_J_per_g_K": 0.315, "mean_on_site_force_constant_N_per_m": {"Ba": 85, "Y": 263, "Os": 636, "O": 179}, "rms_displacement_along_one_axis_at_298_K_Å": {"Ba": 0.084, "Y": 0.058, "Os": 0.049, "O": 0.093}, "rms_displacement_along_one_axis_at_0_K_Å": {"Ba": 0.037, "Y": 0.032, "Os": 0.025, "O": 0.061}}, "ground_state": {"method": "r²SCAN", "program": "dft", "energy_above_hull_meV_per_atom": 0, "magnetic_order": "antiferromagnetic"}, "notes_on_the_results": {"notes": ["The optical frequencies at Γ are without the shift of the longitudinal modes, which takes none above the highest.", "The zone's boundary is listed only where a wave doubles the cell. The softest mode there has 100% of its kinetic energy on Ba, and moves the atoms mostly along the wavevector. Ba moves furthest.", "The forces are those of its calculated antiferromagnetic order at 0 K.", "The remaining notes are on the crystal's structure and ground state.", "Without a U, the gap in r²SCAN of a compound with moments on an open d shell can be several times too narrow."]}, "run_times": {"this_property": ["r²SCAN single point, 30 runs (spin-polarised): from 19 s (20 atoms, 256 k-points) to 98 s (40 atoms, 128 k-points) on 16 vCPUs (AMD EPYC), summing to 31 min.", "PBEsol+U single point, 2 runs (20 atoms, spin-polarised): 12 s (36 k-points) and 19 s (150 k-points) on 4 vCPUs (AMD EPYC).", "PBEsol+U single point (20 atoms, 256 k-points, spin-polarised): 10 s on 16 vCPUs (AMD EPYC).", "PBEsol+U relaxation (20 atoms, 64 k-points, spin-polarised, 5 steps): 13 s on 16 vCPUs (AMD EPYC).", "PBEsol+U single point with band energies, 2 runs (20 atoms, 150 k-points, spin-polarised): 13 s (bands at 12 k-points) and 21 s (bands at 68 k-points) on 16 vCPUs (AMD EPYC).", "PBEsol+U DFPT permittivity and Born charges with their ground state (20 atoms, 72 k-points, further k-points of its own for the field's response, spin-polarised): 39 s on 16 vCPUs (AMD EPYC).", "phonopy, phonon spectrum and thermal properties from given force constants (10 atoms): 4 s on 4 vCPUs (AMD EPYC).", "phonopy, phonon density of states from given force constants (10 atoms): 2 s on 4 vCPUs (AMD EPYC).", "phonopy, phonon dispersion from given force constants (10 atoms): 2 s on 4 vCPUs (AMD EPYC).", "Together these used 8.8 vCPU-hours."]}}